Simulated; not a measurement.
{"formula": "La2CuAg3Sn4", "space_group": "P-4m2", "property": "electric field gradients and quadrupole couplings", "method": {"name": "r²SCAN", "program": "dft", "known_error": "In our tests on 74 crystals, 83 quadrupole couplings of various elements lay typically 10% from the measured ones, and within 25% four times in five, though small ones can be far off."}, "notes": ["The gradients are for atoms at rest. Vzz is the tensor's principal value of largest size. A coupling is the size of eQVzz/h, for the isotope's tabulated quadrupole moment Q (Stone, IAEA, INDC(NDS)-0833, 2021). A site's number counts its element's sites in the structure's order.", "Spin–orbit coupling is left out, which can move the gradients at and beside Sn. In our tests it moved some heavy elements' by next to nothing, and Bi's in Bi₂Se₃ by over half."], "caution": "Some of these results are doubtful; see the notes after them.", "values": {"sites": {"La": {"Vzz_1e21_V_per_m2": 5.07, "asymmetry": 0.03, "isotope": "139La", "quadrupole_coupling_size_MHz": 25.3, "highest_NQR_line_MHz": 5.41}, "Cu": {"Vzz_1e21_V_per_m2": -1.15, "asymmetry": 0.0, "Vzz_axis": "along c", "isotope": "63Cu", "quadrupole_coupling_size_MHz": 6.11, "highest_NQR_line_MHz": 3.06}, "Ag1": {"Vzz_1e21_V_per_m2": -2.85, "asymmetry": 0.0}, "Ag2": {"Vzz_1e21_V_per_m2": -2.72, "asymmetry": 0.02}, "Sn1": {"Vzz_1e21_V_per_m2": -15.9, "asymmetry": 0.0}, "Sn2": {"Vzz_1e21_V_per_m2": -16.0, "asymmetry": 0.0}, "Sn3": {"Vzz_1e21_V_per_m2": 2.85, "asymmetry": 0.08}}}, "structure": {"cell": {"a": 4.583, "c": 11.426}, "sites": [["La", "2g", 0, 0.5, 0.2317], ["Cu", "1a", 0, 0, 0], ["Ag", "1b", 0.5, 0.5, 0], ["Ag", "2g", 0, 0.5, 0.643], ["Sn", "1c", 0.5, 0.5, 0.5], ["Sn", "1d", 0, 0, 0.5], ["Sn", "2g", 0, 0.5, 0.8758]], "relaxed_in": "r²SCAN", "starting_structure": "a calculated one from the Alexandria database"}, "ground_state": {"method": "r²SCAN", "program": "dft", "energy_above_hull_meV_per_atom": 44, "magnetic_order": "none"}, "notes_on_the_results": {"notes": ["By Löwdin's projections, Cu's d orbitals hold 9.75 electrons, and dxy + dx²−y² − (dxz + dyz)/2 − dz² is +0.01, with z along the axis of Vzz. These counts move charge from anions to cations, so they compare only between sites with like neighbours, and to about 0.03 electron. A positive imbalance makes Vzz more positive, but uneven p orbitals, which aren't counted, often outweigh it.", "At La, Ag1, Ag2, Sn1, Sn2 and Sn3, a coarser mesh of k-points may change the gradient by up to a quarter, or by 0.04 × 10²¹ V/m² where it is small."]}, "run_times": {"this_property": ["r²SCAN single point with electric field gradients (10 atoms, 1,620 k-points): 40 s on 16 vCPUs (AMD EPYC).", "r²SCAN single point with electric field gradients (10 atoms, 768 k-points): 73 s on 4 vCPUs (AMD EPYC).", "r²SCAN single point (10 atoms, 384 k-points): 37 s on 4 vCPUs (AMD EPYC).", "Together these used 18 vCPU-minutes."]}}